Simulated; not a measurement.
{"material": "amorphous SiO₂/largely crystalline HfO₂ with an oxide layer of 75% Sr and 25% La", "family": "dipole layers between amorphous silica and largely crystalline hafnia", "design": {"dopant": "La", "codopant": "Sr", "share": 75}, "added_cations_1e14_per_cm2": {"La": 1.81, "Sr": 5.44}, "method": "Learned potentials made this structure. NEP89 quenched the two films, and PET-MAD relaxed them, and then, with every mass set to 25 u, melted the middle of the stack at 5000 K, held it at 3200 K for 4.5 ps, cooled it to 1400 K in 9 ps and then to 100 K, and relaxed it. r²SCAN at 500 eV (PAW, Γ point, dipole correction) then relaxed it for up to 12 steps, towards 0.12 eV/Å. Atoms tagged 0 stayed where the potentials put them, and those tagged 2 moved as one body. The undoped stacks' and crystalline oxides' values were calculated beforehand in the DFT code, with the same PAW files. A threshold shift is the vacuum step of a blank, which is the same stack with a layer of HfO₂, less this stack's.", "check_against_measurements": "This method missed its check: for six elements, differences between mean shifts were 0.32 V off, where 0.25 was allowed and predicting no change gives 0.44. That supports a large change's direction, and not its size. The other quantities are unchecked. Measured with Sr alone, in other stacks: the most negative of five caps of unknown dose (Kirsch et al., Applied Physics Letters, 2008), whose shifts were 0.25 to 0.6 V in size (Sivasubramani et al., VLSI Symposium 2007).", "limits": "There is no silicon channel, gate metal or fixed charge, and the layer was put at the interface by hand. The potentials have no explicit long-range electrostatics. PET-MAD's energies favour large dipoles more than r²SCAN's do, so it probably exaggerates differences between layers. The slab's free faces can set its gap. The melt's height is fixed by an assumed volume for each oxide, which the added thickness mostly repeats.", "note": "This is one small glass. Its step scatters from glass to glass by 0.6 to 1.2 V, depending on the layer, so only the mean of many is a prediction. A state's shares are as the DFT code divides it among the atoms, and another division would give other shares.", "zero_of_the_shifts": "The blank only adds HfO₂ to HfO₂, which should shift nothing, yet its vacuum step lies 0.26 ± 0.05 V from that of the stack with no layer, for an unknown cause. So the zero of these shifts is unsure by about that much, and those from the blank were mostly more negative than the measured ones.", "threshold_shift_of_all_cells_V": {"mean": -1.017, "standard_error": 0.077, "cells": 128, "mean_from_the_stack_with_no_layer": -0.752}, "r2SCAN": {"vacuum_step_hafnia_less_silica_eV": -0.379, "slab_gap_eV": 3.999, "highest_filled_state_shares": {"O": 0.95, "Si": 0.0, "Hf": 0.04, "La": 0.0, "Sr": 0.0}, "lowest_empty_state_shares": {"O": 0.42, "Si": 0.07, "Hf": 0.03, "La": 0.42, "Sr": 0.06}, "threshold_shift_V": -1.281, "largest_force_left_eV_per_angstrom": 0.113, "dopants": {"La": {"effective_coordination_number": 4.36, "oxygen_bond_angstrom": 2.4, "share_of_its_oxygens_on_Si": 0.5, "share_of_its_oxygens_on_Hf": 0.62}, "Sr": {"effective_coordination_number": 5.31, "oxygen_bond_angstrom": 2.534, "share_of_its_oxygens_on_Si": 0.42, "share_of_its_oxygens_on_Hf": 0.75}}, "Si_O_Si_bridges": 42, "oxygens_on_one_Si": 12, "O_O_bonds": 0}, "structure_from_the_learned_potentials": {"cell_angstrom": [10.5, 10.5, 29.0], "elements": "O O O O O O Si O O O O Si O Si O O O O O O Si Si O O O Si O O Si Si O O Si O O O Si Si O O O Si O Si O Si O O O O O Si Si Si O O Si Si O Si O Si O Si O O O Si O O O Si O Hf Hf O O Hf O Hf Hf O O Hf O O Hf O O O O O Hf Hf Hf O O O O O O Hf O Hf O O O Hf O Hf O Hf Hf Hf O O Hf O O O O O O Hf O O O O O O O O Hf O O O Hf Hf O O Hf Hf O O O O La Sr Sr La Sr O O Sr O O O Sr Sr O O", "tags": "01110010100100101010101110010100001011001011010001100111001001001101110112221122112222222111111122212222122211122111112121111222112112212122211111111111111111111", "positions_angstrom": [[5.513, 0.102, 5.464], [9.335, 0.767, 9.731], [10.485, 5.706, 11.984], [6.454, 7.367, 10.301], [1.048, 9.253, 6.228], [4.401, 6.578, 8.352], [4.386, 3.803, 9.598], [0.268, 1.223, 5.423], [4.565, 0.699, 12.038], [9.171, 1.807, 7.409], [7.974, 6.078, 5.295], [5.706, 2.879, 19.239], [6.774, 4.021, 6.273], [9.333, 6.546, 8.036], [7.289, 1.545, 11.592], [2.059, 8.61, 8.541], [7.989, 9.532, 11.339], [5.366, 3.629, 8.355], [9.323, 6.394, 9.659], [2.837, 3.448, 8.914], [5.188, 7.65, 9.293], [8.251, 4.642, 6.073], [4.548, 5.068, 10.558], [8.296, 7.108, 12.027], [4.61, 10.336, 14.848], [6.03, 10.327, 8.478], [4.247, 4.987, 6.31], [6.07, 0.13, 10.015], [10.263, 1.562, 8.562], [2.453, 8.451, 10.111], [8.074, 7.434, 7.482], [4.642, 2.486, 6.056], [9.298, 1.867, 5.789], [9.106, 3.44, 5.351], [9.682, 0.888, 12.367], [2.879, 0.58, 5.963], [5.773, 1.315, 11.055], [1.237, 6.768, 12.227], [4.71, 0.629, 7.937], [7.489, 8.835, 5.368], [3.591, 5.347, 17.715], [4.408, 0.924, 6.347], [1.508, 7.306, 10.721], [2.874, 0.545, 11.716], [7.22, 0.104, 7.424], [2.483, 4.322, 12.947], [5.75, 8.758, 8.241], [9.016, 5.047, 7.463], [2.831, 7.26, 6.407], [2.462, 1.479, 10.487], [2.275, 9.641, 11.213], [1.318, 0.357, 6.343], [1.547, 7.996, 7.134], [1.839, 2.914, 10.097], [1.436, 4.214, 14.163], [1.784, 3.686, 11.546], [7.268, 7.373, 6.048], [4.265, 6.544, 6.73], [5.993, 8.046, 12.744], [5.257, 3.793, 6.742], [1.049, 0.831, 7.88], [7.133, 8.178, 11.624], [5.643, 7.14, 6.088], [7.098, 10.354, 5.813], [5.054, 2.636, 10.566], [4.037, 8.22, 10.261], [0.276, 7.023, 7.416], [8.628, 0.552, 11.218], [2.618, 5.949, 12.662], [0.365, 2.814, 9.433], [8.124, 0.929, 5.151], [9.049, 5.914, 11.203], [3.214, 2.313, 15.679], [0.447, 1.836, 23.418], [0.448, 7.091, 23.417], [5.7, 2.989, 23.84], [0.004, 1.841, 15.286], [7.461, 5.73, 19.528], [9.201, 8.241, 23.841], [9.198, 9.676, 22.313], [0.336, 0.447, 19.511], [9.118, 9.858, 20.169], [2.192, 8.239, 23.843], [7.447, 7.092, 23.422], [7.447, 0.587, 21.832], [3.947, 0.587, 21.83], [2.198, 4.425, 22.32], [5.698, 8.24, 23.849], [9.198, 5.798, 23.79], [5.713, 4.346, 19.969], [7.046, 2.351, 18.452], [9.413, 0.513, 17.881], [7.574, 6.488, 16.228], [2.352, 9.051, 17.938], [7.575, 0.675, 19.738], [5.717, 6.806, 19.722], [7.451, 3.313, 22.025], [3.947, 5.838, 21.835], [0.45, 5.83, 21.837], [0.427, 8.794, 18.431], [0.449, 3.304, 22.028], [3.947, 7.089, 23.421], [5.694, 0.549, 23.787], [2.196, 9.674, 22.312], [1.828, 2.03, 19.802], [0.447, 8.554, 22.018], [2.2, 5.797, 23.791], [5.699, 4.43, 22.316], [6.142, 6.013, 14.837], [3.605, 1.013, 19.774], [1.652, 0.547, 17.632], [5.697, 9.677, 22.317], [9.201, 4.427, 22.319], [5.539, 8.531, 18.722], [3.509, 7.764, 18.994], [9.187, 4.696, 20.041], [1.436, 2.178, 16.521], [5.948, 9.75, 20.268], [2.195, 2.986, 23.848], [4.402, 2.545, 18.341], [3.948, 3.312, 22.031], [8.062, 7.314, 18.508], [2.174, 4.699, 20.18], [3.803, 5.831, 19.511], [4.166, 10.165, 18.267], [9.196, 0.546, 23.785], [3.948, 8.56, 22.032], [0.447, 0.58, 21.833], [0.564, 3.592, 17.678], [9.63, 2.058, 19.87], [7.446, 5.839, 21.837], [5.844, 8.007, 16.745], [4.258, 1.665, 14.122], [9.198, 2.988, 23.845], [5.696, 5.798, 23.79], [7.12, 9.918, 18.151], [7.448, 1.843, 23.414], [9.018, 9.018, 17.844], [7.447, 8.561, 22.03], [2.196, 0.544, 23.784], [3.946, 1.839, 23.416], [0.471, 3.626, 19.694], [2.206, 10.0, 20.115], [8.977, 8.113, 16.069], [8.142, 4.626, 11.555], [7.075, 5.043, 17.627], [5.956, 5.342, 12.354], [5.722, 0.778, 16.74], [9.913, 3.257, 13.155], [4.552, 8.111, 14.863], [0.358, 10.107, 14.003], [2.442, 8.249, 16.152], [5.91, 2.375, 14.895], [8.748, 3.141, 16.912], [3.968, 3.72, 13.237], [5.609, 1.719, 20.347], [8.982, 5.258, 15.597], [0.638, 6.41, 15.519], [4.868, 4.254, 16.178], [0.89, 7.777, 13.406], [2.351, 0.918, 13.177]]}, "structure_after_r2SCAN": {"cell_angstrom": [10.5, 10.5, 29.0], "elements": "O O O O O O Si O O O O Si O Si O O O O O O Si Si O O O Si O O Si Si O O Si O O O Si Si O O O Si O Si O Si O O O O O Si Si Si O O Si Si O Si O Si O Si O O O Si O O O Si O Hf Hf O O Hf O Hf Hf O O Hf O O Hf O O O O O Hf Hf Hf O O O O O O Hf O Hf O O O Hf O Hf O Hf Hf Hf O O Hf O O O O O O Hf O O O O O O O O Hf O O O Hf Hf O O Hf Hf O O O O La Sr Sr La Sr O O Sr O O O Sr Sr O O", "tags": "01110010100100101010101110010100001011001011010001100111001001001101110112221122112222222111111122212222122211122111112121111222112112212122211111111111111111111", "positions_angstrom": [[5.513, 0.102, 5.464], [9.337, 0.745, 9.706], [10.518, 5.617, 11.917], [6.481, 7.298, 10.237], [1.048, 9.253, 6.228], [4.401, 6.578, 8.352], [4.369, 3.793, 9.589], [0.268, 1.223, 5.423], [4.486, 0.638, 11.878], [9.171, 1.807, 7.409], [7.974, 6.078, 5.295], [5.588, 2.464, 18.907], [6.774, 4.021, 6.273], [9.333, 6.546, 8.036], [7.28, 1.466, 11.609], [2.059, 8.61, 8.541], [8.027, 9.435, 11.247], [5.366, 3.629, 8.355], [9.354, 6.415, 9.645], [2.837, 3.448, 8.914], [5.202, 7.641, 9.288], [8.251, 4.642, 6.073], [4.485, 5.068, 10.527], [8.285, 6.979, 11.995], [4.409, 10.082, 14.587], [6.03, 10.327, 8.478], [4.247, 4.987, 6.31], [6.11, 0.131, 9.997], [10.263, 1.562, 8.562], [2.471, 8.384, 10.087], [8.074, 7.434, 7.482], [4.642, 2.486, 6.056], [9.298, 1.867, 5.789], [9.106, 3.44, 5.351], [9.667, 0.798, 12.333], [2.879, 0.58, 5.963], [5.771, 1.292, 11.036], [1.275, 6.665, 12.156], [4.71, 0.629, 7.937], [7.489, 8.835, 5.368], [3.386, 4.93, 17.41], [4.408, 0.924, 6.347], [1.62, 7.152, 10.648], [2.792, 0.495, 11.578], [7.22, 0.104, 7.424], [2.49, 4.21, 12.916], [5.75, 8.758, 8.241], [9.016, 5.047, 7.463], [2.831, 7.26, 6.407], [2.409, 1.416, 10.338], [2.187, 9.572, 11.15], [1.318, 0.357, 6.343], [1.547, 7.996, 7.134], [1.822, 2.892, 10.054], [1.427, 4.076, 14.108], [1.806, 3.623, 11.503], [7.268, 7.373, 6.048], [4.265, 6.544, 6.73], [6.017, 8.035, 12.668], [5.257, 3.793, 6.742], [1.049, 0.831, 7.88], [7.164, 8.088, 11.568], [5.643, 7.14, 6.088], [7.098, 10.354, 5.813], [5.118, 2.669, 10.582], [4.067, 8.246, 10.254], [0.276, 7.023, 7.416], [8.624, 0.477, 11.186], [2.625, 5.851, 12.686], [0.345, 2.834, 9.398], [8.124, 0.929, 5.151], [9.086, 5.832, 11.15], [3.147, 2.093, 15.495], [0.317, 1.402, 23.054], [0.318, 6.656, 23.052], [5.57, 2.555, 23.475], [-0.018, 1.667, 15.112], [7.33, 5.321, 19.179], [9.072, 7.806, 23.476], [9.069, 9.242, 21.948], [0.215, 0.057, 19.152], [9.0, 9.434, 19.798], [2.063, 7.804, 23.478], [7.317, 6.658, 23.057], [7.317, 0.152, 21.467], [3.817, 0.152, 21.465], [2.068, 3.991, 21.955], [5.568, 7.806, 23.484], [9.068, 5.364, 23.425], [5.593, 3.936, 19.614], [6.93, 1.95, 18.121], [9.3, 0.103, 17.513], [7.491, 6.127, 15.899], [2.248, 8.694, 17.6], [7.465, 0.278, 19.4], [5.589, 6.394, 19.34], [7.321, 2.878, 21.66], [3.818, 5.404, 21.47], [0.321, 5.395, 21.472], [0.33, 8.377, 18.057], [0.319, 2.869, 21.663], [3.817, 6.654, 23.056], [5.565, 0.114, 23.422], [2.067, 9.239, 21.947], [1.694, 1.648, 19.398], [0.318, 8.119, 21.654], [2.07, 5.362, 23.426], [5.569, 3.995, 21.951], [6.05, 5.699, 14.486], [3.488, 0.619, 19.43], [1.537, 0.177, 17.261], [5.567, 9.243, 21.953], [9.072, 3.993, 21.954], [5.399, 8.133, 18.377], [3.372, 7.373, 18.653], [9.031, 4.276, 19.702], [1.398, 1.955, 16.364], [5.812, 9.334, 19.914], [2.066, 2.551, 23.483], [4.282, 2.134, 18.02], [3.818, 2.877, 21.666], [7.99, 6.876, 18.166], [2.043, 4.292, 19.839], [3.658, 5.448, 19.186], [4.061, 9.782, 17.921], [9.067, 0.112, 23.42], [3.819, 8.126, 21.667], [0.317, 0.145, 21.469], [0.393, 3.355, 17.408], [9.488, 1.639, 19.519], [7.317, 5.405, 21.472], [5.756, 7.607, 16.408], [4.172, 1.448, 13.961], [9.068, 2.554, 23.48], [5.566, 5.364, 23.425], [7.016, 9.494, 17.831], [7.318, 1.408, 23.05], [8.912, 8.61, 17.54], [7.317, 8.126, 21.666], [2.066, 0.109, 23.419], [3.817, 1.404, 23.051], [0.324, 3.262, 19.388], [2.085, 9.612, 19.745], [8.882, 7.709, 15.758], [8.224, 4.501, 11.397], [6.963, 4.659, 17.256], [6.037, 5.082, 12.233], [5.674, 0.384, 16.438], [9.87, 3.174, 13.129], [4.435, 7.827, 14.521], [0.355, 9.981, 13.921], [2.383, 7.89, 15.831], [5.876, 2.067, 14.696], [8.63, 2.758, 16.584], [3.962, 3.587, 13.18], [5.502, 1.312, 20.019], [8.852, 4.875, 15.175], [0.544, 6.162, 15.345], [4.792, 3.983, 15.9], [0.883, 7.704, 13.277], [2.25, 0.912, 13.01]]}, "run_times": ["melt and quench of 2 cells with the learned potential PET-MAD, 64 runs (161 atoms): 2,054 to 5,359 s each on 4 vCPUs (AMD EPYC, Intel Xeon).", "r²SCAN relaxation, 128 runs (161 atoms): 134 to 1,491 s each on 16 vCPUs (AMD EPYC, Intel Xeon).", "HSE06 single point, 4 runs (161 atoms): 350 to 534 s each on 16 vCPUs (AMD EPYC)."]}